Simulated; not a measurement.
{"formula": "La2Mg6Si3", "space_group": "P-62m", "property": "plasma frequency and Fermi velocity", "method": {"name": "r²SCAN", "program": "The DFT code and BoltzTraP2 26.3.1", "known_error": "In our tests on 28 metals, its plasma frequencies missed the measured ones by 13% in the median and were mostly too high, most of all in the magnets Fe and FeSn, at 1.7 and 2.6 times the measured."}, "notes": ["BoltzTraP2 interpolated the bands from 80 irreducible k-points. The sums over the Fermi surface are at 300 K, without spin–orbit coupling. The plasma frequency is Drude's, unscreened. All electrons are taken to have one mean free path λ, which isn't calculated. Correlations that make electrons heavier are left out."], "caution": "Some of these results are doubtful; see the notes after them.", "structure": {"cell": {"a": 8.214, "c": 4.352}, "sites": [["La", "2c", "1/3", "2/3", 0], ["Mg", "3f", 0.2056, 0, 0], ["Mg", "3g", 0.7071, 0, 0.5], ["Si", "3g", 0.3862, 0, 0.5]], "relaxed_in": "r²SCAN", "starting_structure": "a calculated one from the Open Quantum Materials Database"}, "values": {"plasma_frequency_eV": 1.35, "rms_fermi_velocity_1e5_m_per_s": 3.42, "resistivity_times_mean_free_path_1e-16_ohm_m2": 99.9, "lowest_plasma_frequency_eV": 1.27, "highest_plasma_frequency_eV": 1.51, "resistivity_times_mean_free_path_along_best_axis_1e-16_ohm_m2": 84.1, "resistivity_times_mean_free_path_along_worst_axis_1e-16_ohm_m2": 110}, "ground_state": {"method": "r²SCAN", "program": "dft", "energy_above_hull_meV_per_atom": 23, "magnetic_order": "none"}, "notes_on_the_results": {"notes": ["The plasma frequency is 1.27 eV in the ab plane and 1.51 along c, with a root mean square of 1.35. On their own k-mesh, these sums have 0.14 states per eV and atom at the Fermi level.", "The resistivity times λ is 110 × 10⁻¹⁶ Ω m² in the ab plane and 84.1 along c, with a harmonic mean of 99.9.", "In this method it has few carriers, whose number rests on a slight overlap of the bands, so these figures are only rough."]}, "run_times": {"this_property": ["r²SCAN single point with band energies (11 atoms, 225 k-points, bands at 42 k-points): 23 s on 4 vCPUs (AMD EPYC).", "r²SCAN single point with band energies, 2 runs (11 atoms, 225 k-points): 9 s (bands at 80 k-points) and 20 s (bands at 320 k-points) on 16 vCPUs (AMD EPYC).", "BoltzTraP2, band interpolation and Boltzmann transport, 2 runs (11 atoms, 3 bands): 4 s (42 irreducible k-points) and 4 s (80 irreducible k-points) on 4 vCPUs (AMD EPYC).", "Together these used 9.8 vCPU-minutes."]}}